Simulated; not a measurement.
{"property": "energy of a planar fault in a random alloy", "host": "Ru", "host_structure": "hcp", "alloy": "Ru(1−x)Re(x) at x = 0.5", "fault": "I2 stacking fault on (0 0 0 1)", "series": ["The I2 stacking fault on (0 0 0 1) in hcp Ru(1−x)Re(x)"], "definition": "The energy is the excess over the same cell before it slips, for each unit of area. It's the mean over six planes, each slipped in turn, with no atoms changing places, and so with no segregation. The alloy is taken as random, in the host's structure, and needn't be stable so.", "method": "r²SCAN, with plane waves and PAW, in a leaning periodic cell of 72 atoms with no vacuum, and one fault in its 13 Å. The cell is a special quasirandom one of our own making, with as many guests in each plane, annealed so that their pairs, and the changes in those on slipping, are near a random alloy's. Its volume and c/a and atoms were relaxed. After each slip the atoms and the cell's height relaxed again. The plane waves faded out smoothly about a cutoff of 450 eV, with Gaussian smearing of 0.2 eV, and energies are taken to zero width. It was relaxed on 3×3×2 k-points, and its energy is on 6×6×4. The DFT code's search for lower electronic states ran on each final structure, on the coarser mesh, and included magnetic ones. PBEsol and RPBE repeated every slip as single points on r²SCAN's structures, at 360 and 360 eV. The structures were scaled by 0.996 for PBEsol and 1.011 for RPBE, which brings the pure host to that functional's own volume. There is no spin–orbit coupling, and no vibration or temperature. r²SCAN took 3 such cells, from different seeds, and the energy is their mean. The other methods took the first alone, and add r²SCAN's change from that to the mean. The details below are the first's.", "known_errors": "The changes from the pure host missed their check against six measured alloys, of Cu, Ag, Ni and Ge. All fell, as measured, but five fell too far, and the median error was 91% (19 mJ/m²). In Cu that can take the energy below zero, where the measured ones stay positive. The one semiconductor was GeSi, whose measured change is within its own error. Real alloys needn't be random. Denser k-meshes moved three metallic alloys' energies by about 2 mJ/m² or less, which is up to a third of a small one. Six pure metals in this short cell were within 3 mJ/m² of their own records, which is 16% for Ag. Dilute cells from different seeds can be alike, and then understate the error. ", "fault_energy_mJ_per_m2": {"r2SCAN": 540, "PBEsol": 529, "RPBE": 487}, "agreement": "The methods agree on the sign. They span 53, or 10% of their mean size.", "by_cell_r2SCAN_mJ_per_m2": [542, 541, 538], "by_slip_mJ_per_m2": {"r2SCAN": [551, 548, 570, 483, 540, 561], "PBEsol": [537, 536, 560, 475, 531, 550], "RPBE": [496, 494, 513, 438, 486, 506]}, "standard_deviation_of_single_slips_r2SCAN_mJ_per_m2": 30.7, "at_the_fault_r2SCAN": {"on_the_coarser_mesh_mJ_per_m2": 476, "expansion_along_the_normal_ang": 0.06, "bonds_across_a_plane": {"Re–Re": {"count": 9.0, "mean_ang": 2.727}, "Re–Ru": {"count": 18.0, "mean_ang": 2.724}, "Ru–Ru": {"count": 9.0, "mean_ang": 2.752}}}, "before_the_slip_r2SCAN": {"a_ang": 2.736, "c_ang": 4.344, "a_over_the_host's": 1.0118, "bonds_in_the_cell": {"Re–Re": {"count": 106.0, "mean_ang": 2.718}, "Re–Ru": {"count": 220.0, "mean_ang": 2.71}, "Ru–Ru": {"count": 106.0, "mean_ang": 2.707}}, "mean_bader_charges_e": {"Ru": -0.16, "Re": 0.16}, "cell_ang": [[8.209, -4.739, 0.0], [0.0, 9.479, 0.0], [0.0, 0.0, 13.031]], "atoms_ang": ["Ru 1.369 0.784 1.093", "Ru 2.731 3.152 1.080", "Re 4.093 0.803 1.111", "Re 5.482 3.151 1.072", "Ru 6.837 0.788 1.079", "Re 0.023 7.897 1.095", "Re 1.370 5.514 1.073", "Ru 2.729 -1.573 1.082", "Re 4.090 5.532 1.109", "Re 5.483 -1.553 1.056", "Ru 6.836 -3.949 1.090", "Ru 0.000 3.135 1.094", "Ru 2.731 1.568 3.268", "Re 4.096 3.950 3.232", "Ru 5.460 1.568 3.257", "Ru 6.829 3.969 3.260", "Re -0.017 6.331 3.259", "Re 1.372 -0.792 3.259", "Re 2.728 6.327 3.287", "Ru 4.112 -0.782 3.236", "Ru 5.496 -3.158 3.265", "Re 6.866 -0.781 3.260", "Ru -0.003 1.559 3.252", "Re 1.373 3.942 3.253", "Ru 1.364 0.776 5.432", "Ru 2.730 3.160 5.451", "Re 4.091 0.787 5.377", "Re 5.471 3.181 5.428", "Re 6.854 0.796 5.460", "Ru 0.002 7.903 5.417", "Ru 1.364 5.510 5.415", "Ru 2.742 -1.563 5.463", "Re 4.089 5.528 5.403", "Re 5.470 -1.544 5.402", "Re 6.845 -3.950 5.425", "Ru 0.023 3.153 5.421", "Ru 2.734 1.571 7.597", "Ru 4.084 3.947 7.592", "Re 5.478 1.547 7.626", "Re 6.834 3.938 7.622", "Ru 0.004 6.338 7.593", "Ru 1.357 -0.777 7.595", "Re 2.733 6.321 7.612", "Re 4.113 -0.780 7.637", "Re 5.463 -3.173 7.600", "Re 6.877 -0.794 7.593", "Ru 0.006 1.574 7.596", "Ru 1.380 3.948 7.609", "Re 1.375 0.771 9.756", "Re 2.723 3.148 9.732", "Ru 4.097 0.793 9.782", "Re 5.453 3.150 9.790", "Ru 6.857 0.792 9.750", "Ru 0.016 7.906 9.788", "Ru 1.362 5.523 9.789", "Ru 2.733 -1.578 9.747", "Ru 4.095 5.526 9.771", "Re 5.480 -1.566 9.808", "Re 6.828 -3.945 9.768", "Re 0.014 3.155 9.783", "Ru 2.730 1.565 11.946", "Re 4.092 3.963 11.990", "Ru 5.473 1.545 11.938", "Re 6.839 3.978 11.919", "Ru -0.018 6.324 11.949", "Re 1.356 -0.761 11.969", "Re 2.733 6.306 11.912", "Re 4.112 -0.768 11.941", "Ru 5.474 -3.165 11.944", "Ru 6.856 -0.763 11.948", "Ru 0.016 1.556 11.951", "Re 1.372 3.950 11.960"]}, "run_times": ["r²SCAN relaxation of the perfect crystal, in the DFT code (2 atoms): 19 s on 8 vCPUs (AMD EPYC).", "r²SCAN relaxation and single point of the perfect alloy, in the DFT code, 3 runs (72 atoms): 743 to 880 s each on 16 vCPUs (AMD EPYC).", "r²SCAN relaxation and single point of the alloy, slipped on one plane, in the DFT code, 18 runs (72 atoms): 601 to 935 s each on 16 vCPUs (AMD EPYC).", "PBEsol search for the perfect crystal's volume, in the DFT code (2 atoms): 7 s on 8 vCPUs (AMD EPYC).", "PBEsol single points on r²SCAN's structures, in the DFT code, 7 runs (72 atoms): 211 to 234 s each on 16 vCPUs (AMD EPYC).", "RPBE search for the perfect crystal's volume, in the DFT code (2 atoms): 9 s on 8 vCPUs (AMD EPYC).", "RPBE single points on r²SCAN's structures, in the DFT code, 7 runs (72 atoms): 207 to 230 s each on 16 vCPUs (AMD EPYC)."]}